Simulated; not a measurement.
{"formula": "K2NaIrO6", "space_group": "Fm-3m", "property": "band gap", "method": {"name": "HSE06, without phonons or spin–orbit coupling, but for the values that name the coupling", "program": "dft", "known_error": "We have no test on such crystals, and in our tests on nine compounds of Pd, Pt or Ir without moments, none an oxide, fluoride or chloride, HSE06 missed the measured gap by 0.3 eV on average, either way."}, "notes": ["In our tests on eight semiconductors of Ru or Ir, HSE06's gaps were 0.3 eV wider than measured on average, and r²SCAN's were the nearer in six.", "The change that spin–orbit coupling makes to the gap is from HSE06 made self-consistent with it."], "structure": {"cell": {"a": 8.277}, "sites": [["K", "8c", 0.25, 0.25, 0.25], ["Na", "4a", 0, 0, 0], ["Ir", "4b", 0.5, 0.5, 0.5], ["O", "24e", 0.2783, 0, 0]], "relaxed_in": "r²SCAN", "starting_structure": "a calculated one from the Alexandria database"}, "values": {"band_gap_eV": 1.24, "gap_type": "indirect, but nearly direct", "valence_top_at": "Γ", "conduction_bottom_at": "X", "least_direct_gap_eV": 1.27, "least_direct_gap_at": "X", "band_gap_with_spin_orbit_eV": 1.2, "gap_type_with_spin_orbit": "indirect", "least_direct_gap_with_spin_orbit_eV": 1.23}, "ground_state": {"method": "r²SCAN", "program": "dft", "energy_above_hull_meV_per_atom": 74, "band_gap_eV": 0.45, "band_gap_with_spin_orbit_eV": 0.41, "magnetic_order": "none"}, "run_times": {"this_property": ["HSE06 single point with band energies, 2 runs (10 atoms): 5 s (3×3×3 k-mesh, bands at 1 k-point) and 14 s (5×5×5 k-mesh, bands at 3 k-points) on 16 vCPUs (Intel Xeon).", "HSE06+SOC single point with band energies (10 atoms, 3×3×3 k-mesh, bands at 1 k-point): 12 s on 16 vCPUs (AMD EPYC).", "Together these used 8.3 vCPU-minutes."]}}